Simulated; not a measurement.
{"material": "amorphous In₇₂Si₂₂Ge₆ oxide", "nominal_atomic_percent": {"Ge": 2.27, "In": 27.27, "O": 62.12, "Si": 8.33}, "how_its_cells_were_made": "The learned potential PET-MAD-S 1.6 cooled 6 melts of about 102 atoms (starting temperature 3400 to 4400 K) at 74 to 96 K/ps, with its pressure corrected to DFT's, to 45% of their starting temperature, and then to 300 K in a few ps. VASP, in r²SCAN+rVV10 without spin, then relaxed each glass's atoms and volume at 0 K. Springs kept the hot anions from pairing. So fast a quench leaves more disorder than a real glass has, and the composition may really crystallise or unmix.", "cell": "Number 3 of 6. One cell's values scatter about the glass's.", "atoms_in_the_cell": {"Ge": 2, "In": 28, "O": 64, "Si": 9}, "structure": {"method": "A learned potential's quench, last relaxed in r²SCAN+rVV10 by our DFT code.", "cubic_cell_side_angstrom": 11.122, "positions_angstrom": {"Ge": [[8.22, 6.79, 9.43], [5.17, 9.86, 9.93]], "In": [[10.87, 5.25, 9.09], [2.1, 1.95, 3.17], [8.2, 5.15, 1.37], [0.79, 3.3, 6.33], [5.24, 7.11, 8.54], [6.62, 5.69, 3.81], [10.16, 8.07, 0.26], [10.84, 4.67, 3.48], [9.74, 10.31, 5.4], [8.21, 9.99, 8.35], [9.54, 7.77, 3.48], [10.44, 0.5, 1.64], [5.53, 7.95, 1.37], [1.84, 2.59, 9.08], [9.14, 5.48, 6.12], [4.24, 10.62, 2.99], [1.97, 7.44, 2.33], [9.02, 2.12, 7.72], [5.61, 2.05, 8.48], [4.62, 1.77, 0.3], [2.04, 10.4, 0.2], [4.32, 7.94, 4.67], [2.87, 5.77, 7.16], [7.98, 0.96, 10.77], [5.65, 2.7, 3.61], [2.8, 9.06, 7.44], [0.26, 11.03, 8.53], [6.27, 0.19, 5.83]], "O": [[1.74, 9.19, 9.28], [8.82, 7.5, 5.6], [8.44, 8.38, 1.53], [11.05, 7.42, 2.06], [9.3, 0.56, 9.24], [4.03, 7.53, 6.69], [6.48, 6.31, 1.81], [1.45, 0.75, 10.0], [8.63, 9.7, 3.64], [11.06, 6.14, 5.07], [9.59, 2.12, 0.41], [2.58, 2.37, 6.99], [4.62, 0.87, 6.98], [6.79, 10.46, 9.94], [4.88, 10.03, 4.87], [7.07, 5.3, 5.85], [2.12, 10.9, 6.86], [4.68, 9.48, 8.32], [1.45, 4.55, 8.06], [7.21, 0.81, 7.64], [3.06, 6.86, 9.14], [7.01, 7.86, 7.57], [9.19, 3.5, 4.53], [2.38, 0.06, 2.16], [3.6, 3.47, 3.22], [0.13, 1.89, 7.85], [1.91, 5.4, 2.86], [7.68, 9.76, 6.11], [10.01, 3.96, 7.21], [6.25, 9.75, 2.17], [0.52, 6.95, 10.12], [5.17, 8.22, 10.53], [4.41, 5.88, 3.93], [0.38, 3.69, 10.38], [1.3, 7.53, 6.89], [10.15, 9.87, 7.4], [10.25, 4.35, 1.53], [2.15, 7.69, 4.44], [3.86, 2.56, 9.7], [3.19, 1.02, 4.71], [4.15, 10.83, 11.0], [8.78, 8.45, 9.76], [6.96, 3.91, 2.61], [5.37, 3.34, 5.55], [6.97, 3.46, 7.71], [4.99, 1.31, 2.22], [0.74, 3.03, 4.29], [6.4, 2.19, 10.47], [7.3, 1.44, 4.36], [2.39, 8.17, 0.38], [4.91, 5.12, 7.51], [11.1, 10.0, 0.57], [3.89, 8.46, 2.6], [9.93, 1.01, 3.53], [2.48, 4.78, 5.39], [8.84, 5.85, 3.33], [8.39, 11.07, 1.38], [6.67, 6.11, 9.65], [9.14, 6.01, 10.81], [6.41, 7.68, 4.77], [0.77, 2.2, 1.48], [9.36, 1.19, 5.88], [9.31, 6.24, 8.16], [11.02, 8.79, 4.76]], "Si": [[7.39, 8.12, 6.0], [0.8, 7.54, 5.36], [10.85, 3.13, 0.63], [8.92, 1.91, 4.46], [6.05, 4.31, 6.65], [7.87, 9.77, 2.19], [3.1, 4.88, 3.89], [3.11, 1.0, 6.34], [1.95, 7.7, 9.98]]}}, "density": {"method": "The volume that VASP's r²SCAN+rVV10 gave after the learned potential's quench.", "known_error": "It was 4% from the measured density (root mean square) in 45 oxide glasses and dense films.", "g_per_cm3": 5.6}, "thermal_conductivity": {"method": "Calculated by the harmonic theory of Allen and Feldman, in r²SCAN+rVV10 without spin, by our plane-wave PAW DFT code. That relaxed the cell's atoms again at its volume, to 0.003 eV/Å, and found its force constants by perturbation theory, at 500 eV and Γ. They were interpolated to 4×4×4 wavevectors, with the long-ranged forces of the Born charges. A mode's diffusivity sums its couplings to the others by the heat flux, and we gave that sum's delta function a Gaussian's standard deviation of 1.1 meV, which is four spacings of the lower half of the modes. The modes have Bose–Einstein statistics, and the structure is frozen at every temperature. Anharmonicity, the long free paths of sound waves, any electrons' heat and a film's interfaces are left out.", "known_error": "It usually reads low, and it failed its check on films. For about 55 bulk oxide glasses at room temperature, it gave a median 0.8 of the measured value, and 0.65 to 1.1 for eight in ten. About a quarter of those were measured as diffusivities, which we multiplied by our own heat capacities. For 19 oxide and nitride films the median was 0.8 too, but that range was 0.5 to 1.6, and it predicted the changes between one laboratory's films no better than assuming none. In–Zn and In–Ga–Zn oxides read 0.45 to 0.75, and no oxide of Hf or Zr could be checked. Other temperatures are nearly unchecked, and the cold values can be much lower still, as Si₃N₄'s was at 100 K.", "at_300_k_w_per_m_k": 0.643, "along_x_y_and_z_at_300_k_w_per_m_k": [0.629, 0.652, 0.648], "by_temperature_w_per_m_k": {"100 K": 0.383, "150 K": 0.491, "200 K": 0.561, "250 K": 0.609, "300 K": 0.643, "400 K": 0.686, "500 K": 0.711, "600 K": 0.726}}, "dielectric_response": {"method": "Perturbation theory in r²SCAN+rVV10 by our DFT code, on a shifted 2×2×2 mesh, with the ions' part from the harmonic modes at Γ. One soft mode can dominate that part in a cell.", "known_error": "These weren't themselves checked against measurements. In 356 oxide cells both constants were a median 2% above those of a method in VASP, whose static constant erred by about 25% against measured oxides. That one was 1.6 to 1.8 times too high for five of nine films with much La or Zr, and only 0.4 to 0.6 of the four highest measured constants, those of Nb₂O₅, SrTa₂O₆, LaLuO₃ and a bismuth borate.", "electronic_dielectric_constant": 3.67, "static_dielectric_constant": 13.4, "mean_born_charges_e": {"Ge": 3.17, "In": 3.23, "O": -1.97, "Si": 3.26}}, "run_times": ["r²SCAN+rVV10 relaxation, perturbation theory with a field and Allen–Feldman sums in our DFT code (103 atoms): 612 s on 16 vCPUs (AMD EPYC)."]}